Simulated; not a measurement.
{"formula": "V6MnRu", "space_group": "Amm2", "property": "magnetic moments under pressure", "method": {"name": "r²SCAN, from cells of slightly less and more volume with the shape and atoms relaxed, at 0 K", "program": "dft", "known_error": "In our tests of r²SCAN on three strongly magnetic metals, the net moment's fall with pressure was within 12% of the measured one in two of them, but three times too small in YFe₂, and in 29 crystals whose d ln m/d ln V was 1 or more, another meta-GGA found no magnetic order in half, and typically differed by a factor of two in the rest."}, "notes": ["The remaining notes are on the crystal's structure and ground state.", "r²SCAN can give a metal moments that are too large, or that the real one lacks, and can choose the wrong order."], "structure": {"cell": {"a": 4.175, "b": 5.937, "c": 8.308}, "sites": [["V", "2a", 0, 0, 0], ["V", "2b", 0.5, 0, 0.244], ["V", "4d", 0, 0.2474, 0.2461], ["V", "4e", 0.5, 0.2476, 0.4959], ["Mn", "2a", 0, 0, 0.4933], ["Ru", "2b", 0.5, 0, 0.7456]], "relaxed_in": "r²SCAN", "starting_structure": "a calculated one from the Alexandria database"}, "values": {"log_moment_slope_with_log_volume": 19.1, "hydrostatic_bulk_modulus_GPa": 159}, "ground_state": {"method": "r²SCAN", "program": "dft", "energy_above_hull_meV_per_atom": 41, "magnetic_order": "ferrimagnetic"}, "notes_on_the_results": {"notes": ["With 2% less and more volume (steps of 0.02 in ln V), and the shape and atoms relaxed, in the same magnetic order, the pressure changes by +3.34 and −3.01 GPa, which is a bulk modulus of 159 GPa. Each 1% of volume changes a by 0.33%, b by 0.37% and c by 0.30%.", "The integral of the spin density's size, which is 0.56 μB per atom, changes by −44.10% when squeezed and by +32.22% when stretched, so d ln m/d ln V is 19.08. The net moment changes by −0.037 and +0.019 μB per formula unit."]}, "run_times": {"this_property": ["r²SCAN relaxation in a fixed cell, 7 runs (8 atoms, 864 k-points, spin-polarised): from 18 s (1 step) to 1.9 min (4 steps) on 16 vCPUs, summing to 7.1 min."]}}